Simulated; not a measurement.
{"formula": "C12H11N3", "space_group": "P2_1", "property": "relaxed structure and formation energy", "method": {"name": "r²SCAN+rVV10", "program": "dft", "known_error": "On molecular and organic crystals with hydrogen in our tests, none with a Hubbard U, it put 14 formation energies 0.1 eV per atom below their measured enthalpies, and made volumes 5% too small, on average. Its competing phases and elements may have used any of our builds. Put on one zero, their energies agreed within 0.13 meV per atom in nine of ten, but about one magnetic run in fifty ended in another state."}, "notes": ["The hull is built from a list of measured and predicted phases of these elements, in the same method. Most of those were relaxed by a learned potential and then loosely by DFT, which in a few left the potential's cell as it was.", "The formation energy leaves out zero-point energy, which matters with so much hydrogen, and in our tests those of compounds rich in N–H bonds lay 0.06 to 0.19 eV per atom below their measured enthalpies.", "The cohesive energy is relative to free atoms, and not to free molecules.", "An organic compound can lie far above the hull and still keep, since its bonds change only over high barriers.", "The groups are judged by their atoms' distances, and leave out bonds to metals.", "A label such as C1 counts that element's sites, in the structure's order.", "The formation energy is relative to graphite, H₂ molecules and N₂ molecules.", "Our list of phases has no other structure of this formula, so none was compared.", "In a crystal of molecules, the gap in r²SCAN+rVV10 was typically 35 to 45% narrower than by G₀W₀ in our tests."], "values": {"formation_energy_eV_per_atom": 0.051, "energy_above_hull_meV_per_atom": 244, "cohesive_energy_eV_per_atom": 5.05, "band_gap_eV": 2.51, "gap_is_direct": false, "least_direct_gap_eV": 2.53, "density_g_per_cm3": 1.35, "volume_Å3_per_atom": 9.33, "magnetic_order": "none", "covalent_groups_of_non_metals_per_formula_unit": {"C12H11N3": 1}, "dimensions_of_bonding": 0, "is_polar": true, "nearest_neighbours_Å": {"H–N": 1.03, "C–H": 1.08, "N–N": 1.27, "C–N": 1.39}, "neighbours": {"C1, C2, C3, C4, C5, C6, C7, C8, C9 and C12": "1 H at 1.08 to 1.09 Å and 2 C at 1.38 to 1.40 Å (C–C–C 119 to 121°)", "C10 and C11": "1 N at 1.39 to 1.41 Å and 2 C at 1.40 Å", "H1, H2, H3, H4, H5, H6, H7, H8, H9 and H10": "1 C at 1.08 to 1.09 Å", "H11": "1 N at 1.03 Å, facing 1 N at 2.10 Å (N–H···N 163°)", "N1": "1 N at 1.27 Å and 1 C at 1.41 Å (N–N–C 113°)", "N2": "1 H at 1.03 Å, 1 N at 1.31 Å and 1 C at 1.39 Å (N–N–C 120°)", "N3": "2 N at 1.27 and 1.31 Å (114° apart)"}, "lowest_mixture_of_other_formulas": [{"formula": "NH3", "space_group": "P2_13", "share_of_atoms": 0.462, "formation_energy_eV_per_atom": -0.365, "structure_is_from": "the Materials Project"}, {"formula": "C", "share_of_atoms": 0.442}, {"formula": "CH4", "space_group": "I-43m", "share_of_atoms": 0.096, "formation_energy_eV_per_atom": -0.258, "structure_is_from": "the Materials Project"}], "energy_above_that_mixture_meV_per_atom": 244}, "structure": {"cell": {"a": 9.625, "b": 5.086, "c": 11.063, "beta": 116.44}, "sites": [["C", "2a", 0.1234, -0.0104, 0.1821], ["C", "2a", 0.1392, 0.8561, 0.6857], ["C", "2a", 0.1445, 0.9634, 0.0662], ["C", "2a", 0.1479, 0.8967, 0.565], ["C", "2a", 0.2032, 0.1861, 0.2751], ["C", "2a", 0.2261, 0.6585, 0.7734], ["C", "2a", 0.2445, 0.1298, 0.0434], ["C", "2a", 0.2446, 0.7372, 0.533], ["C", "2a", 0.3042, 0.3534, 0.2543], ["C", "2a", 0.3253, 0.3242, 0.138], ["C", "2a", 0.3244, 0.5, 0.7419], ["C", "2a", 0.3322, 0.5401, 0.6198], ["H", "2a", 0.0447, 0.8593, 0.1991], ["H", "2a", 0.0637, 0.9785, 0.7112], ["H", "2a", 0.0789, 1.0499, 0.4966], ["H", "2a", 0.0817, 0.8127, -0.0072], ["H", "2a", 0.187, 0.2108, 0.3653], ["H", "2a", 0.2183, 0.6249, 0.867], ["H", "2a", 0.2521, 0.7678, 0.439], ["H", "2a", 0.2628, 0.1099, 0.954], ["H", "2a", 0.367, 0.5052, 0.3264], ["H", "2a", 0.4081, 0.4178, 0.5952], ["H", "2a", 0.4407, 0.4514, 0.0269], ["N", "2a", 0.4111, 0.3092, 0.8384], ["N", "2a", 0.426, 0.4857, 0.1122], ["N", "2a", 0.4949, 0.1697, 0.8016]], "relaxed_in": "r²SCAN+rVV10", "before_relaxation": {"source": "a measured one from the Crystallography Open Database", "space_group": "P2_1", "cell": {"a": 10.009, "b": 5.061, "c": 11.353, "beta": 114.64}, "sites": [["C", "2a", 0.1294, 0, 0.1803], ["C", "2a", 0.1439, 0.8311, 0.6835], ["C", "2a", 0.1499, 0.9774, 0.0687], ["C", "2a", 0.1546, 0.8689, 0.5684], ["C", "2a", 0.207, 0.1875, 0.2696], ["C", "2a", 0.2298, 0.6425, 0.7696], ["C", "2a", 0.248, 0.1396, 0.0463], ["C", "2a", 0.2525, 0.7196, 0.5404], ["C", "2a", 0.3064, 0.3519, 0.2505], ["C", "2a", 0.3267, 0.3265, 0.1372], ["C", "2a", 0.3284, 0.4923, 0.7419], ["C", "2a", 0.3388, 0.5324, 0.6254], ["H", "2a", 0.0637, 0.8897, 0.1952], ["H", "2a", 0.0787, 0.9324, 0.7037], ["H", "2a", 0.0963, 0.9945, 0.5096], ["H", "2a", 0.0972, 0.8513, 0.0073], ["H", "2a", 0.1925, 0.2045, 0.345], ["H", "2a", 0.2212, 0.6162, 0.8472], ["H", "2a", 0.2602, 0.746, 0.4624], ["H", "2a", 0.261, 0.1227, 0.9701], ["H", "2a", 0.3588, 0.4773, 0.3125], ["H", "2a", 0.4042, 0.4326, 0.6048], ["H", "2a", 0.434, 0.4712, 0.039], ["N", "2a", 0.4142, 0.3054, 0.8372], ["N", "2a", 0.4254, 0.4886, 0.1129], ["N", "2a", 0.4962, 0.1664, 0.8009]]}}, "measured": ["Measured at 295 K: a = 10.009 Å, b = 5.061 Å, c = 11.353 Å and β = 114.64° (Salbego et al., ACS omega, 2019; COD 4515153). The relaxed volume is 7.2% smaller. In the measured cell, the relaxed fractional coordinates put every atom but H within 0.14 Å of its measured place, and every H within 0.32 Å. A measured place of H is often rough, above all where it was found with X-rays, which hardly see H and put it too near the atom that it is bonded to."], "notes_on_the_results": {"notes": ["DFT reaches this structure both by itself and after a learned potential has taken the relaxation's first steps. No distortion of lower symmetry was looked for, except any that an order of spins or orbitals brings, so the crystal may be unstable against one.", "Its volume ends 7% smaller than in the measured structure from which it began. The calculation leaves out thermal and zero-point expansion.", "The strongest bonds, judged by their lengths, form separate C₁₂H₁₁N₃ groups, and the shortest contact between those is H–N at 2.10 Å. Between atoms other than H it is N–N at 3.10 Å.", "No moments survive from a start with parallel spins.", "The band gap is indirect, from a point near k = (0.46, 0.41, 0.02) to Γ. The least direct gap lies at Γ. Here k is in the reciprocal axes of the conventional cell."]}, "run_times": {"relaxation_and_ground_state": ["The learned potential PET-MAD, first guess at the structure, which DFT may not use (52 atoms): 27 s on 4 vCPUs (Intel Xeon).", "r²SCAN+rVV10 single point, 2 runs (52 atoms, 24 k-points, spin-polarised): 15 to 17 s each on 16 vCPUs (AMD EPYC).", "r²SCAN+rVV10 relaxation, 5 runs (52 atoms): from 12 s (24 k-points, 2 steps) to 36 s (24 k-points, 13 steps) on 16 vCPUs (AMD EPYC), summing to 1.8 min.", "r²SCAN+rVV10 single point with band energies, 2 runs (52 atoms, 24 k-points): 20 s (bands at 57 k-points) and 20 s (bands at 38 k-points) on 16 vCPUs.", "Together these used 50 vCPU-minutes."]}}